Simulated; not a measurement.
{"formula": "Ca3La", "space_group": "P4/nmm", "property": "plasma frequency and Fermi velocity", "method": {"name": "r²SCAN", "program": "The DFT code and BoltzTraP2 26.3.1", "known_error": "In our tests on 28 metals, its plasma frequencies missed the measured ones by 13% in the median and were mostly too high, most of all in the magnets Fe and FeSn, at 1.7 and 2.6 times the measured."}, "notes": ["BoltzTraP2 interpolated the bands from 13472 irreducible k-points. The sums over the Fermi surface are at 300 K, without spin–orbit coupling, averaged over magnetic domains. The plasma frequency is Drude's, unscreened. All electrons are taken to have one mean free path λ, which isn't calculated. Correlations that make electrons heavier are left out.", "These are the figures of the magnetic order that is given, and can change much with that order.", "The remaining notes are on the crystal's structure and ground state.", "r²SCAN can give a metal moments that are too large, or that the real one lacks, and can choose the wrong order."], "caution": "The crystal's structure or ground state is in some doubt; see the notes after the results.", "values": {"plasma_frequency_eV": 2.29, "rms_fermi_velocity_1e5_m_per_s": 2.92, "resistivity_times_mean_free_path_1e-16_ohm_m2": 30.5, "lowest_plasma_frequency_eV": 2.14, "highest_plasma_frequency_eV": 2.35, "resistivity_times_mean_free_path_along_best_axis_1e-16_ohm_m2": 29.0, "resistivity_times_mean_free_path_along_worst_axis_1e-16_ohm_m2": 34.0}, "structure": {"origin_choice": 2, "cell": {"a": 3.871, "c": 22.45}, "sites": [["Ca", "2c", 0.25, 0.25, 0.0632], ["Ca", "2c", 0.25, 0.25, 0.3181], ["Ca", "2c", 0.25, 0.25, 0.8104], ["La", "2c", 0.25, 0.25, 0.5557]], "relaxed_in": "r²SCAN", "starting_structure": "a calculated one from the Alexandria database"}, "ground_state": {"method": "r²SCAN", "program": "dft", "energy_above_hull_meV_per_atom": 9, "magnetic_order": "antiferromagnetic"}, "notes_on_the_results": {"notes": ["The plasma frequency is 2.35 eV in the ab plane and 2.14 along c, with a root mean square of 2.29. On their own k-mesh, these sums have 0.99 states per eV and atom at the Fermi level.", "The resistivity times λ is 29.0 × 10⁻¹⁶ Ω m² in the ab plane and 34.0 along c, with a harmonic mean of 30.5.", "The remaining notes are on the crystal's structure and ground state.", "Learned potentials relaxed some other structures of this formula and put them higher, and DFT didn't calculate them, so one may still be lower.", "In its magnetic order, a distortion shifts atoms by up to 0.01 Å, which is averaged out in the structure that is given."]}, "run_times": {"this_property": ["r²SCAN single point with band energies, 38 runs (16 atoms, 200 k-points, spin-polarised): from 2.5 min (bands at 39 k-points) to 9.5 min (bands at 320 k-points) on 16 vCPUs (AMD EPYC), summing to 3.5 h.", "BoltzTraP2, band interpolation and Boltzmann transport, 5 runs (16 atoms, 28 bands): from 4 s (39 irreducible k-points) to 20 s (1,700 irreducible k-points) on 4 vCPUs (AMD EPYC), summing to 37 s.", "BoltzTraP2, band interpolation and Boltzmann transport, 2 runs (16 atoms, 28 bands): 61 s (4,738 irreducible k-points) and 10 min (13,472 irreducible k-points) on 32 vCPUs.", "Together these used 61 vCPU-hours."]}}